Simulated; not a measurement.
{"formula": "CeCr2Si2C", "space_group": "P4/mmm", "property": "surface energy and work function", "of": {"face": "(1 0 1)", "termination": "half a plane of CrC, with Si at 0.70 Å beneath it as cut"}, "method": {"name": "r²SCAN on a slab", "program": "dft", "known_error": "In our r²SCAN tests on four faces of Fe and Ni, work functions were 0.25 to 1.0 eV too low, and Fe's mean surface energy matched measurement; other magnets' are untested."}, "notes": ["Its f electrons can settle in other orbitals than the crystal's, which isn't checked directly. In our tests that moved a metal's surface energy by about 0.1 J/m², and made an oxide's far too high.", "The surface stress is rough: in our test on one face of a metal, it went from 0.8 to 1.9 N/m with the mesh and the thickness.", "The moments are sizes, for each element's outermost atoms, however deep those lie. Each is within a sphere whose radius is about 0.4 of its atom's shortest bond, so a change in that bond at the face changes the value by that alone.", "The cut leaves half of one plane on each side, and a face that ends in a whole plane can have very different values.", "The cut breaks 15.0 Ce–Cr (3.36 Å), 15.0 Ce–Si (3.05 Å), 7.5 Cr–Cr (2.81 Å), 7.5 Cr–Si (2.50 Å), 3.7 Ce–C (2.70 Å), 3.7 Cr–C (1.99 Å) and 3.7 Si–Si (2.38 Å) bonds per nm², for the two new faces together.", "The slab is bare and stoichiometric. A learned potential (PET-OMat) chose its cut and starting positions, from which r²SCAN relaxed it. A reconstruction may have been missed, and no other thickness was tried.", "The remaining notes are on the crystal's structure and ground state.", "r²SCAN leaves the 4f electron of trivalent Ce at the Fermi level, which can make an insulator a metal. A partly filled 4f shell has several states in r²SCAN, and a calculation can end in one that is up to 0.1 eV per atom above the lowest.", "r²SCAN can give a metal moments that are too large, or that the real one lacks, and can choose the wrong order."], "caution": "Some of these results are doubtful; see the notes after them.", "structure": {"cell": {"a": 3.979, "c": 5.407}, "sites": [["Ce", "1a", 0, 0, 0], ["Cr", "2e", 0, 0.5, 0.5], ["Si", "2h", 0.5, 0.5, 0.2199], ["C", "1b", 0, 0, 0.5]], "relaxed_in": "r²SCAN", "starting_structure": "a measured one from the Crystallography Open Database", "slab": {"atoms": 48, "thickness_A": 12.8, "surface_cell": {"a": 3.98, "b": 13.43, "gamma": 90.0}}}, "values": {"surface_energy_J_per_m2": 1.74, "work_function_eV": 4.32, "tensile_surface_stress_averaged_over_directions_N_per_m": 0.0, "outer_atoms_move_out_from_slab_middle_A": {"Cr": -0.09, "C": -0.06}, "moment_within_spheres_of_topmost_atoms_μB": {"Cr": 2.31, "Ce": 0.75}, "their_moment_within_spheres_in_the_crystal_μB": {"Cr": 1.48, "Ce": 0.34}}, "ground_state": {"method": "r²SCAN", "program": "dft", "energy_above_hull_meV_per_atom": 0, "magnetic_order": "ferromagnetic"}, "notes_on_the_results": {"notes": ["Those differ slightly, which adds to the error of any difference between the runs, and can by itself fail a check.", "The slab was started in the crystal's magnetic order, and no other was tried, but the spins of some Ce atoms near a face turned over.", "Another cut of this face, which the learned potential puts about as low or lower, wasn't calculated to the end or failed a check."]}, "run_times": {"this_property": ["The learned potential PET-OMat, first guess at the structure, which DFT may not use (6 atoms): 12 s on 4 vCPUs (AMD EPYC).", "The learned potential PET-OMat, screening and relaxations of candidate slabs, 3 runs (at most 96 atoms): from 29 s (1 face) to 3.0 min (12 faces) on 16 vCPUs, summing to 4.1 min.", "r²SCAN relaxation in a fixed cell, 2 runs (spin-polarised, cell with vacuum): 21 min (12 atoms, 100 k-points, 5 steps) and 29 min (24 atoms, 50 k-points, 6 steps) on 4 vCPUs (Intel Xeon).", "r²SCAN relaxation in a fixed cell (18 atoms, 70 k-points, spin-polarised, cell with vacuum, 6 steps): 9.2 min on 16 vCPUs (Intel Xeon).", "r²SCAN single point, with its SCF unconverged (12 atoms, 196 k-points, spin-polarised, cell with vacuum): 45 min on 4 vCPUs (Intel Xeon Platinum 8488C).", "r²SCAN single point, with its SCF unconverged (24 atoms, 126 k-points, spin-polarised, cell with vacuum): 17 min on 16 vCPUs (Intel Xeon).", "r²SCAN single point, 2 runs (spin-polarised, cell with vacuum): 43 s (12 atoms, 196 k-points) and 2.2 min (24 atoms, 98 k-points) on one H100 GPU.", "r²SCAN single point (18 atoms, 140 k-points, spin-polarised, cell with vacuum): 6.1 min on 16 vCPUs (Intel Xeon).", "r²SCAN single point (24 atoms, 126 k-points, spin-polarised, cell with vacuum): 30 min on 32 vCPUs (Intel Xeon).", "r²SCAN single point, 3 runs (spin-polarised): from 28 s (6 atoms, 2,352 k-points) to 2.4 min (12 atoms, 1,470 k-points) on 4 vCPUs, summing to 3.7 min.", "r²SCAN single point, 3 runs (spin-polarised): from 16 s (6 atoms, 2,380 k-points) to 3.7 min (48 atoms, 70 k-points, cell with vacuum) on 16 vCPUs (Intel Xeon), summing to 4.5 min.", "r²SCAN relaxation in a fixed cell, 2 runs (spin-polarised, cell with vacuum): 2.7 min (24 atoms, 60 k-points, 5 steps) and 4.6 min (48 atoms, 30 k-points, 6 steps) on 16 vCPUs (Intel Xeon).", "Together these used 36 vCPU-hours and 2.9 min of an H100.", "These runs were for 5 cuts of its faces together."]}}